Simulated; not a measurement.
{"formula": "YMgCu4", "space_group": "F-43m", "property": "surface energy and work function", "of": {"face": "(1 1 0)", "termination": "half a plane of Cu, with YMgCu2 at 1.28 Å beneath it as cut"}, "method": {"name": "r²SCAN on a slab", "program": "dft", "known_error": "In our r²SCAN tests, work functions were 0.2 eV too low on average and up to 0.7 (37 faces of 16 crystals), and five elements' mean surface energies within 21% of measurement; compounds' are untested."}, "notes": ["The surface stress is rough: in our test on one face of a metal, it went from 0.8 to 1.9 N/m with the mesh and the thickness.", "The cut leaves half of one plane on each side, and a face that ends in a whole plane can have very different values.", "The cut breaks 22.0 Mg–Cu (2.97 Å), 16.5 Cu–Cu (2.51 Å), 16.5 Y–Cu (2.98 Å) and 5.5 Y–Mg (3.10 Å) bonds per nm², for the two new faces together.", "The slab is bare and stoichiometric. A learned potential (PET-OMat) chose its cut and starting positions, from which r²SCAN relaxed it. A reconstruction may have been missed, and no other thickness was tried."], "values": {"surface_energy_J_per_m2": 1.54, "work_function_eV": 4.07, "tensile_surface_stress_averaged_over_directions_N_per_m": 1.0, "outer_atoms_move_out_from_slab_middle_A": {"Cu": -0.28}}, "structure": {"cell": {"a": 7.169}, "sites": [["Y", "4a", 0, 0, 0], ["Mg", "4c", 0.25, 0.25, 0.25], ["Cu", "16e", 0.6236, 0.6236, 0.6236]], "relaxed_in": "r²SCAN", "starting_structure": "a calculated one from the Materials Project", "slab": {"atoms": 30, "thickness_A": 12.7, "surface_cell": {"a": 5.07, "b": 7.17, "gamma": 90.0}}}, "ground_state": {"method": "r²SCAN", "program": "dft", "energy_above_hull_meV_per_atom": 0, "magnetic_order": "none"}, "notes_on_the_results": {"notes": ["Another cut of this face gives 1.55 J/m², as the mean of its two sides."]}, "run_times": {"this_property": ["The learned potential PET-OMat, first guess at the structure, which DFT may not use (6 atoms): 10 s on 4 vCPUs (AMD EPYC).", "The learned potential PET-OMat, screening and relaxations of candidate slabs, 4 runs (at most 112 atoms): from 34 s (1 face) to 2.6 min (7 faces) on 16 vCPUs, summing to 4.5 min.", "r²SCAN relaxation in a fixed cell, 6 runs (cell with vacuum): from 21 s (24 atoms, 64 k-points, 4 steps) to 2.8 min (48 atoms, 40 k-points, 4 steps) on 16 vCPUs (AMD EPYC), summing to 7.4 min.", "r²SCAN single point, 8 runs: from 28 s (24 atoms, 121 k-points, cell with vacuum) to 2.9 min (48 atoms, 77 k-points, cell with vacuum) on 16 vCPUs (AMD EPYC), summing to 9.2 min.", "r²SCAN single point, 3 runs (6 atoms): from 76 s (1,936 k-points) to 2.4 min (2,288 k-points) on 4 vCPUs (AMD EPYC), summing to 5.0 min.", "Together these used 6.0 vCPU-hours.", "These runs were for 6 cuts of its faces together."]}}